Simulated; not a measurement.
{"formula": "C10H4Ba2O9", "space_group": "C2/c", "property": "relaxed structure and formation energy", "method": {"name": "r²SCAN+rVV10", "program": "dft", "known_error": "On molecular and organic crystals with hydrogen in our tests, none with a Hubbard U, it put 14 formation energies 0.1 eV per atom below their measured enthalpies, and made volumes 5% too small, on average. Its competing phases and elements may have used any of our builds. Put on one zero, their energies agreed within 0.13 meV per atom in nine of ten, but about one magnetic run in fifty ended in another state."}, "notes": ["The hull is built from a list of measured and predicted phases of these elements, in the same method. Most of those were relaxed by a learned potential and then loosely by DFT, which in a few left the potential's cell as it was.", "An organic compound can lie far above the hull and still keep, since its bonds change only over high barriers.", "The groups are judged by their atoms' distances, and leave out bonds to metals.", "A label such as Ba1 counts that element's sites, in the structure's order.", "The formation energy is relative to bcc Ba, H₂ molecules, graphite and O₂ molecules.", "Our list of phases has no other structure of this formula, so none was compared.", "The gap in r²SCAN+rVV10 is typically 20 to 30% too narrow, by our tests."], "values": {"formation_energy_eV_per_atom": -1.216, "energy_above_hull_meV_per_atom": 121, "cohesive_energy_eV_per_atom": 5.88, "band_gap_eV": 2.96, "gap_is_direct": false, "least_direct_gap_eV": 2.98, "density_g_per_cm3": 3.26, "volume_Å3_per_atom": 11.06, "magnetic_order": "none", "covalent_groups_of_non_metals_per_formula_unit": {"C10H2O8": 1, "H2O": 1}, "dimensions_of_bonding": 3, "is_polar": false, "nearest_neighbours_Å": {"H–O": 0.98, "H–C": 1.08, "C–O": 1.25, "C–C": 1.39, "Ba–O": 2.64}, "neighbours": {"Ba1": "9 O at 2.64 to 2.87 Å", "Ba2": "10 O at 2.78 to 3.01 Å", "H1": "1 C at 1.08 Å", "H2": "1 O at 0.98 Å, facing 1 O at 1.81 Å (O–H···O 162°)", "C1": "1 H at 1.08 Å and 2 C at 1.39 Å (C–C–C 121°)", "C2 and C5": "3 C at 1.39 to 1.50 Å", "C3 and C4": "2 O at 1.25 to 1.28 Å (122 to 124° apart) and 1 C at 1.50 Å", "O1": "2 H at 0.98 Å (103° apart) and 1 Ba at 2.73 Å", "O2 and O3": "1 C at 1.27 to 1.28 Å and 3 Ba at 2.77 to 3.01 Å", "O4": "1 C at 1.26 Å and 2 Ba at 2.64 and 2.78 Å", "O5": "1 C at 1.25 Å and 1 Ba at 2.81 Å"}, "shortest_distances_of_other_pairs_Å": {"Ba–C": 3.25}, "lowest_mixture_of_other_formulas": [{"formula": "BaCO3", "space_group": "Pnma", "share_of_atoms": 0.4, "formation_energy_eV_per_atom": -2.494, "structure_is_from": "the Materials Project"}, {"formula": "C", "share_of_atoms": 0.3}, {"formula": "H2O", "space_group": "R-3", "share_of_atoms": 0.24, "formation_energy_eV_per_atom": -1.067, "structure_is_from": "the Materials Project"}, {"formula": "CO2", "space_group": "Pa-3", "share_of_atoms": 0.06, "formation_energy_eV_per_atom": -1.384, "structure_is_from": "the Materials Project"}], "energy_above_that_mixture_meV_per_atom": 121}, "structure": {"cell": {"a": 7.784, "b": 17.489, "c": 8.97, "beta": 115.08}, "sites": [["Ba", "4e", 0, 0.0294, 0.25], ["Ba", "4e", 0, 0.4315, 0.25], ["H", "8f", 0.0646, 0.3115, 0.6133], ["H", "8f", 0.1084, 0.2201, 0.2935], ["C", "8f", 0.0739, 0.2846, 0.9386], ["C", "8f", 0.0852, 0.2057, 0.9603], ["C", "8f", 0.0936, 0.16, 0.5874], ["C", "8f", 0.2051, 0.4118, 0.9337], ["C", "8f", 0.2355, 0.3287, 0.9763], ["O", "4e", 0, 0.1854, 0.25], ["O", "8f", 0.0799, 0.0872, 0.5726], ["O", "8f", 0.1742, 0.4569, 0.0302], ["O", "8f", 0.1986, 0.4319, 0.7968], ["O", "8f", 0.2505, 0.1936, 0.6424]], "relaxed_in": "r²SCAN+rVV10", "before_relaxation": {"source": "a measured one from the Crystallography Open Database", "space_group": "C2/c", "cell": {"a": 7.809, "b": 17.562, "c": 9.148, "beta": 114.51}, "sites": [["Ba", "4e", 0, 0.0292, 0.25], ["Ba", "4e", 0, 0.4316, 0.25], ["H", "8f", 0.0159, 0.3011, 0.5958], ["H", "8f", 0.0889, 0.2075, 0.2775], ["C", "8f", 0.0755, 0.284, 0.9376], ["C", "8f", 0.0864, 0.2051, 0.959], ["C", "8f", 0.0936, 0.1596, 0.5897], ["C", "8f", 0.205, 0.4122, 0.9364], ["C", "8f", 0.2356, 0.3284, 0.9765], ["O", "4e", 0, 0.1844, 0.25], ["O", "8f", 0.0796, 0.087, 0.5735], ["O", "8f", 0.176, 0.456, 0.0332], ["O", "8f", 0.202, 0.4331, 0.8038], ["O", "8f", 0.2485, 0.1928, 0.6453]]}}, "measured": ["Measured at an unlisted temperature: a = 7.809 Å, b = 17.562 Å, c = 9.148 Å and β = 114.51° (Zeitschrift für anorganische und allgemeine Chemie, 2015; COD 1549530). The relaxed volume is 3.1% smaller. In the measured cell, the relaxed fractional coordinates put every atom but H within 0.07 Å of its measured place, and every H within 0.40 Å. A measured place of H is often rough, above all where it was found with X-rays, which hardly see H and put it too near the atom that it is bonded to."], "notes_on_the_results": {"notes": ["DFT reaches this structure both by itself and after a learned potential has taken the relaxation's first steps. No distortion of lower symmetry was looked for, except any that an order of spins or orbitals brings, so the crystal may be unstable against one.", "Through its 9 O, Ba1 shares faces with 2 Ba, and edges with 4 Ba. Through its 10 O, Ba2 shares faces with 2 Ba, and edges with 4 Ba. That count leaves out C.", "No moments survive from a start with parallel spins.", "The band gap is indirect, from Γ to a point near k = (0.4, 0, −0.4). The least direct gap lies at Γ. Here k is in the reciprocal axes of the conventional cell."]}, "run_times": {"relaxation_and_ground_state": ["The learned potential PET-MAD, first guess at the structure, which DFT may not use (50 atoms): 25 s on 4 vCPUs (AMD EPYC).", "r²SCAN+rVV10 single point, 3 runs (50 atoms): from 13 s (80 k-points) to 23 s (20 k-points, spin-polarised) on 16 vCPUs (AMD EPYC), summing to 57 s.", "r²SCAN+rVV10 relaxation, 2 runs (50 atoms, 20 k-points, 8 steps): 22 to 24 s each on 16 vCPUs (AMD EPYC).", "r²SCAN+rVV10 single point with band energies, 2 runs (50 atoms, 20 k-points): 18 s (bands at 33 k-points) and 25 s (bands at 65 k-points) on 16 vCPUs (AMD EPYC).", "Together these used 41 vCPU-minutes."]}}